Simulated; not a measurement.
{"formula": "Y6MnAl2", "space_group": "P-62m", "property": "plasma frequency and Fermi velocity", "method": {"name": "r²SCAN", "program": "The DFT code and BoltzTraP2 26.3.1", "known_error": "In our tests on 28 metals, its plasma frequencies missed the measured ones by 13% in the median and were mostly too high, most of all in the magnets Fe and FeSn, at 1.7 and 2.6 times the measured."}, "notes": ["BoltzTraP2 interpolated the bands from 90 irreducible k-points. The sums over the Fermi surface are at 300 K, without spin–orbit coupling. The plasma frequency is Drude's, unscreened. All electrons are taken to have one mean free path λ, which isn't calculated. Correlations that make electrons heavier are left out.", "These are the figures of the magnetic order that is given, and can change much with that order.", "The remaining notes are on the crystal's structure and ground state.", "r²SCAN can give a metal moments that are too large, or that the real one lacks, and can choose the wrong order."], "caution": "Some of these results are doubtful; see the notes after them.", "values": {"plasma_frequency_eV": 2.52, "rms_fermi_velocity_1e5_m_per_s": 3.48, "resistivity_times_mean_free_path_1e-16_ohm_m2": 29.3, "lowest_plasma_frequency_eV": 1.14, "highest_plasma_frequency_eV": 4.05, "resistivity_times_mean_free_path_along_best_axis_1e-16_ohm_m2": 12.0, "resistivity_times_mean_free_path_along_worst_axis_1e-16_ohm_m2": 106, "spin_polarisation_of_current_percent": -6}, "structure": {"cell": {"a": 8.586, "c": 3.896}, "sites": [["Y", "3f", 0.4009, 0, 0], ["Y", "3g", 0.7421, 0, 0.5], ["Mn", "1a", 0, 0, 0], ["Al", "2d", "1/3", "2/3", 0.5]], "relaxed_in": "r²SCAN", "starting_structure": "a calculated one from the Alexandria database"}, "ground_state": {"method": "r²SCAN", "program": "dft", "energy_above_hull_meV_per_atom": 38, "magnetic_order": "ferrimagnetic"}, "notes_on_the_results": {"notes": ["The plasma frequency is 1.14 eV in the ab plane and 4.05 along c, with a root mean square of 2.52.", "The resistivity times λ is 106 × 10⁻¹⁶ Ω m² in the ab plane and 12.0 along c, with a harmonic mean of 29.3.", "The mean plasma frequency is 1.72 eV for the majority spin and 1.84 eV for the minority spin, which add in squares. In these sums the two spins have 0.17 and 0.39 states per eV and atom, with root-mean-square velocities of 4.35 and 3.03 × 10⁵ m/s. With one relaxation time, the current's spin polarisation is 6%, in favour of the minority spin.", "Its free electrons move almost only along one direction. Such a metal often opens a gap by a Peierls distortion, which needs a larger cell or less symmetry than the relaxation allows."]}, "run_times": {"this_property": ["r²SCAN single point with band energies, 3 runs (9 atoms, 468 k-points, spin-polarised): from 25 s (bands at 49 k-points) to 46 s (bands at 320 k-points) on 16 vCPUs (AMD EPYC), summing to 1.7 min.", "BoltzTraP2, band interpolation and Boltzmann transport, 2 runs (9 atoms, 14 bands): 4 s (49 irreducible k-points) and 4 s (90 irreducible k-points) on 4 vCPUs (Intel Xeon).", "Together these used 27 vCPU-minutes."]}}